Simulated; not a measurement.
{"formula": "Dy3InC", "space_group": "Pm-3m", "property": "orbital make-up of the electronic states", "method": {"name": "r²SCAN, with Löwdin's projections of the states", "program": "our DFT code", "known_error": "In our tests on 61 crystals, our DFT code and VASP agreed within 0.05 eV on a centre and 1 point on a share nine times in ten, but another choice of orbitals often changes a share by 10 to 60% of itself, and typically moves a centre by 0.1 eV, or by 0.3 for an early metal's d and 0.7 for a metal's p."}, "notes": ["Our DFT code projects the states on free atoms' orbitals, made orthogonal by Löwdin's method, and our own script averages over energy, so counts and shares are approximate.", "A shell's centre is the mean energy of the middle 80% of its filled states, over all its element's atoms, and its marks are the means around their 10% and 90% points. Its count includes its share of the bonds, so a formally empty shell has one too.", "Energies are from the Fermi level, and states are counted down to −17 eV. A shell may have gaps between its marks, so its centre is a mean and needn't be a level. Weight in a distant band can pull a mark far out, and the centre too.", "Densities of states are of both spins, and are converged to about 5%, except beside narrow peaks and in dips. Those at the Fermi level are averaged over about 0.1 eV, so beside a steep edge they take in its tail.", "The rest of the states lies in shells that aren't named, such as most elements' outer s, or in no orbital, as between the atoms. Most metals' empty p shells aren't projected on, so their neighbours' counts and shares take in part of that weight.", "The d shell of Dy is wide enough to take in part of the neighbours' states, so its weight in the filled states and at the Fermi level can be too high.", "These states are calculated without spin–orbit coupling, which would split In 5p.", "The remaining notes are on the crystal's structure and ground state.", "Dy is calculated as trivalent, with its 4f electrons held in the core, so their moment and levels are left out. Its PAW file is pslibrary's, regenerated with an added f projector that was set by agreement with VASP."], "caution": "The crystal's structure or ground state is in some doubt; see the notes after the results.", "values": {"filled_shells": {"Dy 5d": {"electrons_per_atom": 1.9, "centre_eV": null, "lower_mark_eV": null, "upper_mark_eV": -0.5}, "In 5s": {"electrons_per_atom": 1.2, "centre_eV": -5.27, "lower_mark_eV": -5.8, "upper_mark_eV": -3.9}, "In 5p": {"electrons_per_atom": 2.6, "centre_eV": -1.13, "lower_mark_eV": -2.8, "upper_mark_eV": -0.5}, "C 2p": {"electrons_per_atom": 3.3, "centre_eV": -1.89, "lower_mark_eV": -3.3, "upper_mark_eV": -0.8}}, "states_at_the_fermi_level_per_eV_per_atom": 0.078, "mean_states_per_eV_per_atom_in_ranges_from_the_fermi_level": {"−1.5 to 0 eV": 0.94, "−0.3 to 0 eV": null, "0 to 0.3 eV": 0.14, "0 to 1.5 eV": 0.34}, "shares_at_the_fermi_level_percent": {"Dy 5d": 81, "In 5p": 12, "C 2p": 4, "the rest": 3}, "states_at_the_fermi_level_per_eV_per_atom_of_its_element": {"Dy 5d": 0.1, "In 5s": 0.001, "In 5p": 0.046, "C 2p": 0.017}}, "structure": {"cell": {"a": 4.904}, "sites": [["Dy", "3c", 0, 0.5, 0.5], ["In", "1a", 0, 0, 0], ["C", "1b", 0.5, 0.5, 0.5]], "relaxed_in": "r²SCAN", "starting_structure": "a calculated one from the Materials Project"}, "ground_state": {"method": "r²SCAN", "program": "our DFT code", "energy_above_hull_meV_per_atom": 0, "magnetic_order_without_4f_moments": "none"}, "notes_on_the_results": {"notes": ["Part of Dy 5d lies far down, among the s bands, which pull its lower mark down to −6.5 eV, and can pull its centre too, which comes out at −1.83 eV, so neither is given as a value.", "No value is given for the mean density of states from −0.3 to 0 eV, since the k-mesh may be too coarse for it.", "Within 1.5 eV of the Fermi level the density of states, per eV and atom and averaged over about 0.1 eV, is highest (1.72) at −0.60 eV. It stays above half of that from −1.43 to −0.43 eV. Within 1.5 eV of the Fermi level it is lowest (0.065) at −0.05 eV.", "The remaining notes are on the crystal's structure and ground state.", "The ground state's bands, in r²SCAN, touch or overlap only slightly, and that functional can close a real gap.", "In r²SCAN the crystal came out without moments, but a metal with much Dy can have a lower state with weak 5d moments, as the element has. Its formation energy, and any height above the hull, would then be slightly too high."]}, "run_times": {"this_property": ["Our DFT code, r²SCAN single point with density of states (5 atoms, 7×7×7 k-mesh, 14×14×14 k-mesh for the density of states): 12 s on 4 vCPUs (AMD EPYC)."]}}